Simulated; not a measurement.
{"formula": "Li3OsCl8", "space_group": "C222", "property": "magnetic ground state among collinear orders", "method": {"name": "r²SCAN", "program": "dft", "known_error": "On insulators without a U in our tests, it told rightly whether a magnet has a net moment or is an antiferromagnet in 124 of 135, missed measured ordered moments by 0.4 μB on average, and gave an order to 9 of 22 that really have none. Its competing phases and elements may have used any of our builds. Put on one zero, their energies agreed within 0.13 meV per atom in nine of ten, but about one magnetic run in fifty ended in another state."}, "notes": ["The moments are spins alone, and a site's is that within a sphere whose radius is about 0.4 of its atom's shortest bond. That holds only a third to three quarters of a 4d or 5d ion's spin.", "A label such as Cl2 counts that element's sites, in the structure's order.", "The values with spin–orbit coupling rest on a further run, with no atom moved and the spins started along c. All the others leave it out.", "With spin–orbit coupling a gap in r²SCAN is usually too narrow, so it needn't be nearer the real one than the gap without.", "The magnetic orders were compared without spin–orbit coupling, which is strong on Os, and can change which is lowest."], "caution": "Some of these results are doubtful; see the notes after them.", "structure": {"cell": {"a": 7.433, "b": 9.917, "c": 7.502}, "sites": [["Li", "2a", 0, 0, 0], ["Li", "4k", 0.25, 0.25, 0.819], ["Os", "2d", 0, 0, 0.5], ["Cl", "4g", 0, 0.2392, 0], ["Cl", "4h", 0, 0.2309, 0.5], ["Cl", "8l", 0.2229, 0.0024, 0.7177]], "relaxed_in": "r²SCAN", "starting_structure": "a calculated one from the Alexandria database"}, "values": {"magnetic_order": "antiferromagnetic", "kind_of_order_is_decided_in_this_method": true, "net_moment_μB_per_formula_unit": 0.0, "site_moments_μB": {"Os": [1.57, -1.57], "Cl2": [0.13, -0.13], "Cl3": [0.08, -0.08]}, "with_spin_orbit": {"sizes_of_spin_moments_μB": {"Os": 1.51}}, "without_it_on_the_same_k_points": {"sizes_of_spin_moments_μB": {"Os": 1.57}}, "list_of_orders": [{"order": "the ground state's order (spins opposed in all of the Os–Os pairs at 6.20 Å and all at 7.50 Å)", "energy_meV_per_magnetic_atom": -16.5}, {"order": "spins opposed in all of the Os–Os pairs at 6.20 Å and none at 7.50 Å", "energy_meV_per_magnetic_atom": -15.2}, {"order": "spins opposed in half of the Os–Os pairs at 6.20 Å and all at 7.50 Å", "energy_meV_per_magnetic_atom": -10.4}, {"order": "spins opposed in half of the Os–Os pairs at 6.20 Å and none at 7.50 Å", "energy_meV_per_magnetic_atom": -9.0}, {"order": "parallel spins", "energy_meV_per_magnetic_atom": 0}]}, "ground_state": {"method": "r²SCAN", "program": "dft", "energy_above_hull_meV_per_atom": 41}, "notes_on_the_results": {"notes": ["By their coarse meshes of k-points, the list's energies can be several meV off.", "Spins are opposed in all of the Os–Os pairs at 6.20 Å and in none at 7.43 Å. With its spins parallel, the net moment is 3.00 μB per formula unit, which counts the spin outside the spheres too.", "This is the lowest state found from seven collinear starts. The list's distances and energies, per Os, are from rougher runs with fewer k-points, on the structure relaxed from parallel spins. With the full k-points, and relaxed only where that promised a gain, this state lies 16.5 meV per Os below parallel spins. Relaxing this order promised next to no gain, so its structure is the one to which the parallel start relaxed. The list leaves out further states, from −1.5 up.", "Without a U, the gap in r²SCAN of a compound with moments on an open d shell can be several times too narrow."]}}